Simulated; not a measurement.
{"formula": "RuSi", "space_group": "P2_13", "property": "a dopant's or impurity's charge states, levels and formation energy", "of": {"defect": "Te on Si's site"}, "series": ["Guests on Si's site in RuSi (P2_13)", "Te on Si's site in different crystals"], "results": {"r²SCAN": {"method": {"name": "r²SCAN supercell at one k-point, searched from several starting structures in PBEsol, corrected for its size, and set against HSE06's band edges, with the energies of the states that are stable or nearly so from a larger supercell of 160 atoms at four k-points", "program": "VASP 6.6.1 for the supercells and the alignment of the band edges, and our DFT code for the host's permittivities, gap in HSE06 and competing phases, with our own scripts for the search, the relaxations and the size correction", "known_error": "As it's run here, against 16 measured levels of s and p elements on a site (12 in Si or Ge), this method was 0.09 eV off on average, or 7% of the gap (34% at worst), where guessing mid-gap is 31% off. That passed our mark. It gave no value for 2 more. For impurities of all sorts it missed our pass mark in Ge, since it lacked over a fifth of the levels and it often mistook the change from one guest to another: 29 levels were 24% of the gap off on average, and mostly too high. The tests of the method as it's run here weren't blind: the calculation, and our rules for which values count, were refined after results on those cases had been seen, though nothing was fitted to them. Formation energies were checked only for 8 interstitial 3d metals in Si, and were 0.43 eV (16%) from measured ones on average, and mostly too low.", "formation_energies": "They are VASP's, all lowered by 0.02 eV, which is our DFT code's difference from it on single points at a charge of +2, each with its own elements. That is because VASP's PAW files here are lighter."}, "values": {"host_band_gap_in_HSE06_eV": 0.74, "stable_charges": [2, 1, 0], "further_charges_may_be_stable": true, "transition_levels": [{"charges": "+2/+1", "above_valence_band_eV": 0.57}, {"charges": "+1/0", "above_valence_band_eV": 0.7, "below_conduction_band_eV": 0.05, "kind": "probably a shallow donor"}], "formation_energy_with_fermi_level_at_valence_band_top_eV": {"+2": 1.85, "+1": 2.42, "0": 3.12}, "formation_energy_with_fermi_level_in_mid_gap_eV": 2.59, "growth_for_these_energies": {"favours_the_defect": "most", "chemical_potentials_from_elements_at_0_K_eV": {"Te": -0.6, "Si": -1.32}, "in_equilibrium_with": ["elemental Ru", "solid RuTe₂ from the Materials Project"]}, "unpaired_electrons": {"+2": 0, "+1": 1, "0": 0}}, "bader_charges": {"method": "Bader's partition of r²SCAN's density in our DFT code, on VASP's structures and spins, in units of e. They are usually much smaller than formal charges.", "by_the_cell's_charge": {"+2": {"guest": 0.3, "atom_that_it_replaces": 0.77, "nearest_neighbours": [{"element": "Ru", "count": 7, "mean_charge": -0.66, "in_the_perfect_crystal": -0.77}, {"element": "Si", "count": 6, "mean_charge": 0.76, "in_the_perfect_crystal": 0.77}]}, "+1": {"guest": 0.28, "atom_that_it_replaces": 0.77, "nearest_neighbours": [{"element": "Ru", "count": 7, "mean_charge": -0.68, "in_the_perfect_crystal": -0.77}, {"element": "Si", "count": 6, "mean_charge": 0.74, "in_the_perfect_crystal": 0.77}]}, "0": {"guest": 0.26, "atom_that_it_replaces": 0.77, "nearest_neighbours": [{"element": "Ru", "count": 7, "mean_charge": -0.7, "in_the_perfect_crystal": -0.77}, {"element": "Si", "count": 6, "mean_charge": 0.72, "in_the_perfect_crystal": 0.77}]}}}, "second_code": {"method": "Our DFT code repeated the stable states in r²SCAN as single points on VASP's structures and spins, with its own PAW files and its own energies of the elements. It then searched each for a lower electronic state, with the spin free and the atoms held. The structures, the band edges, any change in a larger supercell and any hydrogen-like estimate are taken from the first calculation, so those aren't checked.", "levels_above_valence_band": {"(+2/+1)": {"VASP_eV": 0.57, "dft_eV": 0.57, "difference_as_percent_of_the_gap": 0.8}, "(+1/0)": {"VASP_eV": 0.7, "dft_eV": 0.7, "difference_as_percent_of_the_gap": 0.4}}, "formation_energy_from_the_elements_in_mid_gap": {"VASP_eV": 3.34, "dft_eV": 3.32, "difference_as_percent": -0.7}, "search_by_charge": {"+2": "It found no state more than 0.05 eV lower.", "+1": "It found no state more than 0.05 eV lower.", "0": "It found no state more than 0.05 eV lower."}}}, "HSE06": {"method": {"name": "HSE06 supercell at one k-point, with the atoms relaxed from where r²SCAN left them after a search in PBEsol, and also from where the other hybrid did, and corrected for its size, with r²SCAN's changes of energy in a larger supercell of 160 atoms at four k-points", "program": "Our DFT code, after the semilocal runs in VASP 6.6.1, with our own scripts for the search, the relaxations and the size correction", "known_error": "As it's run here, against 18 measured levels of s and p elements on a site (13 in Si or Ge), this method was 0.08 eV off on average, or 9% of the gap (36% at worst), and mostly too high, where guessing mid-gap is 32% off. That passed our mark. For impurities of all sorts it missed our pass mark in Ge, since it lacked over a fifth of the levels and it often mistook the change from one guest to another: 30 levels were 24% of the gap off on average, and mostly too high. The tests of the method as it's run here weren't blind: the calculation, and our rules for which values count, were refined after results on those cases had been seen, though nothing was fitted to them."}, "values": {"host_band_gap_eV": 0.74, "stable_charges": [2, 1, 0], "further_charges_may_be_stable": true, "transition_levels": [{"charges": "+2/+1", "above_valence_band_eV": 0.35, "below_conduction_band_eV": 0.39, "doubt": "One of its states may have a widely spread carrier, so it is less sure"}, {"charges": "+1/0", "above_valence_band_eV": 0.5, "below_conduction_band_eV": 0.24, "doubt": "One of its states may have a widely spread carrier, so it is less sure"}]}}, "DD-RSH-CAM": {"method": {"name": "DD-RSH-CAM supercell at one k-point, with the atoms relaxed from where r²SCAN left them after a search in PBEsol, and also from where the other hybrid did, and corrected for its size, with r²SCAN's changes of energy in a larger supercell of 160 atoms at four k-points", "program": "Our DFT code, after the semilocal runs in VASP 6.6.1, with our own scripts for the search, the relaxations and the size correction", "known_error": "As it's run here, against 16 measured levels of s and p elements on a site (13 in Si or Ge), this method was 0.10 eV off on average, or 10% of the gap (42% at worst), and mostly too high, where guessing mid-gap is 31% off. That passed our mark. It gave no value for 2 more. For impurities of all sorts it missed our pass mark in Ge, since it lacked over a fifth of the levels and it often mistook the change from one guest to another: 30 levels were 23% of the gap off on average, and mostly too high. The tests of the method as it's run here weren't blind: the calculation, and our rules for which values count, were refined after results on those cases had been seen, though nothing was fitted to them."}, "values": {"host_band_gap_eV": 0.47, "stable_charges": [2, 1, 0], "further_charges_may_be_stable": true, "transition_levels": [{"charges": "+2/+1", "below_conduction_band_eV": 0.29, "doubt": "One of its states may have a widely spread carrier, so it is less sure"}, {"charges": "+1/0", "above_valence_band_eV": 0.33, "below_conduction_band_eV": 0.14, "doubt": "One of its states may have a widely spread carrier, so it is less sure"}]}}}, "formation_energy_from_the_elements_in_mid_gap": {"about": "The guest comes from its element at 0 K, and any atom that it replaces returns to its own, so no compound limits their chemical potentials. The Fermi level is in the middle of HSE06's gap, and each method has its own lowest charge there. The elements have r²SCAN's structures and magnetic orders in each method, but for weak moments and moves worth under 0.05 eV, and any change that r²SCAN found in a larger supercell is added in each. Unless it's noted otherwise, the r²SCAN and rev-vdW-DF2 values are VASP's, shifted by our DFT code's difference from it on single points in r²SCAN. The HSE06 value comes from the same code and supercells as its levels, with no dispersion forces. The rev-vdW-DF2 value comes from single points in VASP on r²SCAN's structures and spins, at each charge within 0.5 eV of the lowest in r²SCAN. HSE06's and rev-vdW-DF2's formation energies haven't been checked against measurements. The charge in mid-gap is +2 in r²SCAN, +1 in HSE06, +2 in rev-vdW-DF2.", "r²SCAN": {"program": "VASP, shifted towards our DFT code", "charge": 2, "energy_eV": 3.32}, "HSE06": {"program": "our DFT code", "charge": 1, "energy_eV": 3.33, "by_charge_with_fermi_level_at_valence_band_top_eV": {"+2": 2.62, "+1": 2.96, "0": 3.46}}, "rev-vdW-DF2": {"program": "VASP, shifted towards our DFT code", "charge": 2, "energy_eV": 3.29}, "agreement": {"on_the_sign": "they agree", "spread_eV": 0.04, "spread_as_percent_of_the_mean_size": 1}}, "explaining_quantities": {"about": "These are for the first supercell, and the charges that came out stable, except those whose energy is only an estimate. Each functional relaxes from the last one's structure, and stops once it's predicted to gain under 8 meV more (16 in r²SCAN, after its first step), so distances may be a few hundredths of an Å off its own minimum, or still the last one's. One k-point can split bonds that should be equal, by as much as 6% for a soft centre in a narrow gap, and so a splitting of that size doesn't show a real distortion. A guest's move off its site may be false too. Orbitals are Kohn–Sham ones at the supercell's one k-point, which misses the band edges, and count from that functional's own valence-band top with no correction for the cell's charge, so they aren't transition levels. The nearest atoms needn't all be bonded.", "host_band_edges_on_r²SCAN's_structure_with_the_mean_potentials_aligned": {"r²SCAN": {"valence_band_top_eV": 0.0, "conduction_band_bottom_eV": 0.29}, "HSE06": {"valence_band_top_eV": -0.31, "conduction_band_bottom_eV": 0.43}}, "host_static_permittivity_in_r²SCAN_principal_values": [49.6, 49.6, 49.6], "r²SCAN": {"moments_and_shares": "within VASP's atomic spheres", "nearest_atoms_of_the_replaced_atom_Å": {"Ru": [2.38, 2.41, 2.41, 2.42, 2.69, 2.69, 2.69], "Si": [2.92, 2.92, 2.93, 2.93, 2.93]}, "by_charge": {"+2": {"no_atom_moved_in_this_functional": true, "nearest_atoms_Å": {"Ru": [2.48, 2.51, 2.51, 2.51, 2.7, 2.7, 2.71], "Si": [2.99, 3.0, 3.0, 3.02, 3.02]}, "guest_off_its_site_Å": 0.03, "largest_move_of_a_host_atom_Å": 0.14, "the_cell's_moment_μB": 0, "highest_filled_orbital": {"eV": -0.12, "percent_on_the_guest": 0}, "lowest_empty_orbital": {"eV": 0.21, "percent_on_the_guest": 0}}, "+1": {"no_atom_moved_in_this_functional": true, "nearest_atoms_Å": {"Ru": [2.49, 2.51, 2.51, 2.52, 2.7, 2.71, 2.71], "Si": [3.0, 3.01, 3.01, 3.01, 3.02]}, "guest_off_its_site_Å": 0.02, "largest_move_of_a_host_atom_Å": 0.13, "the_cell's_moment_μB": 1, "moment_on_the_guest_μB": 0.0, "highest_filled_orbital": {"eV": 0.13, "percent_on_the_guest": 0}, "lowest_empty_orbital": {"eV": 0.25, "percent_on_the_guest": 0}}, "0": {"no_atom_moved_in_this_functional": true, "nearest_atoms_Å": {"Ru": [2.5, 2.51, 2.51, 2.52, 2.7, 2.71, 2.72], "Si": [3.0, 3.01, 3.01, 3.02, 3.02]}, "guest_off_its_site_Å": 0.02, "largest_move_of_a_host_atom_Å": 0.13, "the_cell's_moment_μB": 0, "highest_filled_orbital": {"percent_on_the_guest": 0}, "lowest_empty_orbital": {"eV": 0.27, "percent_on_the_guest": 0}}}}, "HSE06": {"moments_and_shares": "Hirshfeld's and Voronoi's, in our DFT code", "nearest_atoms_of_the_replaced_atom_Å": {"Ru": [2.37, 2.4, 2.4, 2.41, 2.7, 2.71, 2.71], "Si": [2.92, 2.92, 2.93, 2.93, 2.93]}, "by_charge": {"+2": {"nearest_atoms_Å": {"Ru": [2.45, 2.49, 2.49, 2.5, 2.7, 2.71, 2.71], "Si": [2.99, 3.0, 3.0, 3.03, 3.03]}, "guest_off_its_site_Å": 0.05, "largest_move_of_a_host_atom_Å": 0.14, "the_cell's_moment_μB": 0, "highest_filled_orbital": {"eV": -0.2, "percent_on_the_guest": 1}, "lowest_empty_orbital": {"eV": 0.68, "percent_on_the_guest": 1}}, "+1": {"nearest_atoms_Å": {"Ru": [2.47, 2.5, 2.5, 2.51, 2.73, 2.73, 2.73], "Si": [3.01, 3.01, 3.02, 3.02, 3.02]}, "guest_off_its_site_Å": 0.01, "largest_move_of_a_host_atom_Å": 0.11, "the_cell's_moment_μB": 1, "moment_on_the_guest_μB": 0.0, "highest_filled_orbital": {"eV": 0.05, "percent_on_the_guest": 1}, "lowest_empty_orbital": {"eV": 0.71, "percent_on_the_guest": 1}}, "0": {"nearest_atoms_Å": {"Ru": [2.48, 2.5, 2.51, 2.51, 2.71, 2.73, 2.74], "Si": [3.0, 3.01, 3.01, 3.01, 3.03]}, "guest_off_its_site_Å": 0.02, "largest_move_of_a_host_atom_Å": 0.13, "the_cell's_moment_μB": 0, "highest_filled_orbital": {"eV": 0.13, "percent_on_the_guest": 1}, "lowest_empty_orbital": {"eV": 0.74, "percent_on_the_guest": 1}}}}, "DD-RSH-CAM": {"moments_and_shares": "Hirshfeld's and Voronoi's, in our DFT code", "nearest_atoms_of_the_replaced_atom_Å": {"Ru": [2.38, 2.41, 2.41, 2.41, 2.69, 2.7, 2.7], "Si": [2.92, 2.92, 2.93, 2.93, 2.93]}, "by_charge": {"+2": {"nearest_atoms_Å": {"Ru": [2.47, 2.5, 2.5, 2.51, 2.7, 2.71, 2.71], "Si": [2.99, 3.0, 3.0, 3.02, 3.03]}, "guest_off_its_site_Å": 0.05, "largest_move_of_a_host_atom_Å": 0.14, "the_cell's_moment_μB": 0, "highest_filled_orbital": {"eV": -0.14, "percent_on_the_guest": 1}, "lowest_empty_orbital": {"eV": 0.39, "percent_on_the_guest": 1}}, "+1": {"nearest_atoms_Å": {"Ru": [2.49, 2.5, 2.51, 2.51, 2.72, 2.72, 2.72], "Si": [3.01, 3.01, 3.02, 3.02, 3.02]}, "guest_off_its_site_Å": 0.01, "largest_move_of_a_host_atom_Å": 0.13, "the_cell's_moment_μB": 1, "moment_on_the_guest_μB": 0.0, "highest_filled_orbital": {"eV": 0.02, "percent_on_the_guest": 1}, "lowest_empty_orbital": {"eV": 0.43, "percent_on_the_guest": 0}}, "0": {"nearest_atoms_Å": {"Ru": [2.48, 2.52, 2.52, 2.52, 2.7, 2.73, 2.73], "Si": [3.0, 3.0, 3.02, 3.02, 3.03]}, "guest_off_its_site_Å": 0.02, "largest_move_of_a_host_atom_Å": 0.13, "the_cell's_moment_μB": 0, "highest_filled_orbital": {"eV": 0.13, "percent_on_the_guest": 1}, "lowest_empty_orbital": {"eV": 0.44, "percent_on_the_guest": 1}}}}}, "structure": {"host": {"relaxed_in": "r²SCAN", "relaxed_by": "our DFT code", "cell": {"a": 4.705}, "sites": [["Ru", "4a", 0.1206, 0.1206, 0.1206], ["Si", "4a", 0.4124, 0.4124, 0.4124]], "starting_structure": "a calculated one from the Materials Project"}, "defect_in_r²SCAN": {"supercell_vectors_Å": [[0.0, -4.705, -9.41], [-9.41, 0.0, 4.705], [-4.705, 9.41, 0.0]], "the_16_nearest_atoms_from_the_guest_by_charge_Å": {"+2": [["Ru", -1.43, -1.44, -1.44], ["Ru", 2.28, 1.03, -0.14], ["Ru", -0.12, 2.28, 1.04], ["Ru", 1.05, -0.14, 2.28], ["Ru", -2.51, 0.97, -0.13], ["Ru", -0.13, -2.51, 0.99], ["Ru", 1.0, -0.15, -2.51], ["Si", -1.57, 0.85, -2.4], ["Si", -2.4, -1.58, 0.86], ["Si", 0.86, -2.41, -1.57], ["Si", -1.54, 0.9, 2.44], ["Si", 0.91, 2.44, -1.53], ["Si", 2.44, -1.55, 0.9], ["Ru", -1.34, 3.33, -1.35], ["Ru", -1.35, -1.34, 3.33], ["Ru", 3.34, -1.36, -1.34]], "+1": [["Ru", -1.43, -1.44, -1.44], ["Ru", 2.28, 1.03, -0.15], ["Ru", -0.15, 2.28, 1.04], ["Ru", 1.04, -0.15, 2.29], ["Ru", -0.14, -2.51, 0.98], ["Ru", 0.99, -0.16, -2.52], ["Ru", -2.53, 0.97, -0.14], ["Si", 0.85, -2.41, -1.57], ["Si", -1.59, 0.85, -2.41], ["Si", -2.41, -1.58, 0.85], ["Si", 0.89, 2.44, -1.53], ["Si", 2.42, -1.56, 0.9], ["Si", -1.55, 0.9, 2.43], ["Ru", -1.35, 3.33, -1.36], ["Ru", -1.38, -1.34, 3.32], ["Ru", 3.33, -1.38, -1.34]], "0": [["Ru", -1.44, -1.43, -1.45], ["Ru", 2.29, 1.03, -0.17], ["Ru", -0.16, 2.29, 1.03], ["Ru", 1.04, -0.16, 2.29], ["Ru", -0.14, -2.51, 0.98], ["Ru", 1.0, -0.17, -2.52], ["Ru", -2.54, 0.97, -0.15], ["Si", 0.85, -2.42, -1.57], ["Si", -2.41, -1.58, 0.84], ["Si", 0.89, 2.43, -1.54], ["Si", -1.6, 0.85, -2.41], ["Si", 2.42, -1.57, 0.9], ["Si", -1.56, 0.9, 2.43], ["Ru", -1.37, 3.32, -1.38], ["Ru", -1.4, -1.34, 3.32], ["Ru", 3.33, -1.39, -1.34]]}}}, "notes": {"on all the methods": ["Charges from +2 to 0 were calculated, in a supercell of 72 atoms whose images lie 10.5 Å apart. There, at one mean-value k-point, away from Γ, VASP relaxed 23 defect structures with PBEsol, and then, with r²SCAN, the best at each charge that the defect held. A relaxation stops, often at its first step in the second functional, once it is predicted to gain under 4 meV more in the first or 8 meV in the second (16 after its first step), and that gain is counted. One that runs out of steps may have up to 50 meV left. The size correction (after Kumagai and Oba) uses a static permittivity of 50. Across a direct gap of only 0.43 eV that permittivity may be too large, and so the correction too small. Of the structures in PBEsol, 12 began from random distortions, at charges of +2, +1 and 0. Where PBEsol left other forms near the best there, the lowest few were relaxed in r²SCAN too. That stage found no clearly lower state that is counted.", "Only the nearest neighbours are listed, so longer bonds may be left out.", "Every value leaves out spin–orbit coupling, which in r²SCAN narrows the host's gap by 0.07 eV (25%).", "The host was relaxed with its symmetry kept. On a coarser k-mesh that both codes took, VASP's gap with the supercell's PAW files differs from our DFT code's in HSE06 by −0.002 eV (−0.3%), and in DD-RSH-CAM by −0.002 eV (−0.4%).", "DD-RSH-CAM's share of exact exchange comes from the electronic permittivity in r²SCAN, and wasn't made self-consistent. Fitted to the screening in the random-phase approximation on r²SCAN's bands, its inverse range is 1.54 Å⁻¹.", "The search can still miss a lower structure. In 91 settled defects of a random sample, twelve further random starting structures at each charge that they held lowered the least energy at some Fermi level by over 0.1 eV in 11, in r²SCAN's first supercell. The median of those falls was 0.4 eV (17% of the gap), and the largest 1.9 eV. Counting unstable charges too, 27 of 424 states fell by over 0.1 eV. This record's values include no such further random structures.", "To scale any error here, 0.1 eV is 13% of this crystal's gap in HSE06. The tests and other runs of ours that the methods' notes cite mostly used earlier builds of the programs."], "on r²SCAN": ["Aligned by the mean electrostatic potential, HSE06's valence-band top lies 0.31 eV below r²SCAN's, and its conduction-band bottom 0.14 eV above r²SCAN's, whose gap is 0.29 eV with the supercell's settings. Unless it is said below, a deep level stays put while those edges move, so its depth changes by that edge's shift.", "With r²SCAN, VASP also relaxed the states that are stable or nearly so in a larger supercell, of 160 atoms whose images lie 14.1 Å apart, and corrected them likewise. That changed their energies by −0.02 eV at +2, 0.00 eV at +1 and +0.05 eV at 0. In that cell they and the perfect crystal were last relaxed with four k-points in place of one, which by itself changed their energies by up to 0.01 eV, except that a state with a trapped or a widely spread carrier kept one, and takes that change from a state without it. The results include those changes, while the structures and the relaxation that follows a capture are the first cell's. Any other charge takes the change of the nearest one that was repeated. Counting from the valence-band top, the first cell alone gave (+2/+1) at 0.55 eV; (+1/0) at 0.65 eV.", "At a charge of +1 and 0 the electron has a wide orbital made of the band's own states, so that electron's energy is counted from the conduction-band bottom, and moves with it from r²SCAN to HSE06.", "At a charge of +2, it has 7 Ru at 2.48 to 2.71 Å and 6 Si at 2.99 to 3.02 Å, where Si had 7 Ru at 2.38 to 2.70 Å and 6 Si at 2.92 Å. At a charge of +1, with one unpaired electron and 39% of the atoms' spin on four Ru, it has 7 Ru at 2.49 to 2.71 Å and 6 Si at 3.01 Å, where Si had 7 Ru at 2.38 to 2.70 Å and 6 Si at 2.92 Å. At a charge of 0, it has 7 Ru at 2.50 to 2.72 Å and 6 Si at 3.01 Å, where Si had 7 Ru at 2.38 to 2.70 Å and 6 Si at 2.92 Å.", "The following capture's numbers are only for information, and aren't settled, since a carrier has a wide orbital, which so small a cell confines. At a charge of +1 the defect can capture a hole from the valence-band top, which frees 0.57 eV. The atoms then move, by 0.6 amu^½ Å in mass-weighted distance, and give 0.05 eV to phonons, so the emission peaks at 0.52 eV. Of that relaxation, 0.02 eV is the correction for the cell's size, mostly for the ions' polarisation beyond it. The motion and its forces are only those within the cell. They relax too little within the cell for the phonons' energy to be told from noise, but by a classical estimate the band is 0.12 eV wide at half its height at 300 K. As it came, that energy is 32 meV, for a Huang–Rhys factor of 1.5, which is only for information. The two states' parabolas cross 1.5 eV up, which is the classical barrier to capture without light. Any error in HSE06's gap passes into these energies.", "No run was made at a negative charge, since the search stops where PBEsol shows no level of the defect's own for more electrons, so such a state isn't ruled out.", "The level (+1/0) is probably shallow, since nearly all of its depth is the correction for the cell's size. The charge +1 is stable by only 0.06 eV, which is within this method's error, so it may not be stable at all.", "The chemical potentials rest on energies at 0 K in r²SCAN, by our DFT code, of the elements, the host and any competing phases, each relaxed within its symmetry and searched for lower magnetic states in small cells. Those phases were picked from lists of known and predicted crystals by earlier calculations and learned potentials' estimates, so one may have been missed. Unmeasured cells that seem to be only the host with a little of the guest weren't counted."], "on HSE06": ["Our DFT code then relaxed the perfect cell and four of the defect's structures in HSE06, on the same lattice. The perfect cell's atoms moved by up to 0.02 Å, which gained 0.09 eV, and the defect's structures were given the same moves beforehand. The valence-band top and the gap of 0.74 eV are HSE06's by our DFT code for the crystal's own cell, whose atoms were relaxed likewise, but on a k-mesh and with its symmetry kept. That hardly changed the gap.", "A carrier that is widely spread in r²SCAN isn't shown to be localised in the hybrid. Such an electron's level is less sure.", "At each structure's end our DFT code searched for a lower electronic state, with the net spin free. The atoms were held in that search, so it can miss a state that is lower only once they have moved. For the states that count it found none more than 0.03 eV lower.", "At a charge of 0 the defect was also relaxed from the structure and spin that it has in DD-RSH-CAM, which gave the state that counts, whose gain on relaxing is from there.", "With r²SCAN, VASP also relaxed the states that are stable or nearly so in a larger supercell, of 160 atoms whose images lie 14.1 Å apart, and corrected them likewise. That changed their energies by −0.02 eV at +2, 0.00 eV at +1 and +0.05 eV at 0. In that cell they and the perfect crystal were last relaxed with four k-points in place of one, which by itself changed their energies by up to 0.01 eV, except that a state with a trapped or a widely spread carrier kept one, and takes that change from a state without it. HSE06 wasn't run in that cell, and its energies at those charges are given the same changes. Any other charge takes the change of the nearest one that was repeated.", "As the Fermi level rises through the gap, the defect's charge goes from +2 to +1, then 0. (+2/+1) lies 0.35 eV above the valence-band top and 0.39 eV below the conduction-band bottom. (+1/0) lies 0.50 eV above the valence-band top and 0.24 eV below the conduction-band bottom. No negative state was found to be stable in the gap.", "Counting from the valence-band top, the study from r²SCAN's energies, in the same gap, has (+2/+1) at 0.57 eV; (+1/0) at 0.70 eV.", "At a charge of +2, it has 7 Ru at 2.45 to 2.71 Å and 1 Si at 2.99 Å, where Si had 7 Ru at 2.36 to 2.72 Å and 1 Si at 2.93 Å. At a charge of +1, with one unpaired electron and 64% of the atoms' spin on three Ru, it has 7 Ru at 2.47 to 2.73 Å and 2 Si at 3.01 Å, where Si had 7 Ru at 2.36 to 2.72 Å and 2 Si at 2.93 Å. At a charge of 0, it has 7 Ru at 2.48 to 2.74 Å and 4 Si at 3.01 Å, where Si had 7 Ru at 2.36 to 2.72 Å and 4 Si at 2.93 Å.", "The defect's own relaxation in HSE06 gained 0.01 eV at +2, 0.03 eV at +1 and 0.02 eV at 0.", "The following capture's numbers are only for information, and aren't settled, since a carrier has a wide orbital, which so small a cell confines. At a charge of +2 the defect can capture an electron from the conduction-band bottom, which frees 0.39 eV. The atoms then move, by 1.3 amu^½ Å in mass-weighted distance, and give 0.11 eV to phonons, so the emission peaks at 0.28 eV. By the forces that set off that motion, the phonons' mean energy is 31 meV, and so the Huang–Rhys factor is 3.7. That makes the band 0.14 eV wide at half its height in the cold, and 0.19 eV at 300 K. The two states' parabolas cross 0.17 eV up, which is the classical barrier to capture without light. Any error in HSE06's gap passes into these energies.", "No run was made at a negative charge, since the search stops where PBEsol shows no level of the defect's own for more electrons, so such a state isn't ruled out.", "The charge +1 is stable by only 0.08 eV, which is within this method's error, so it may not be stable at all."], "on DD-RSH-CAM": ["Our DFT code then relaxed the perfect cell and four of the defect's structures in DD-RSH-CAM, on the same lattice. The perfect cell's atoms moved by up to 0.01 Å, which gained 0.03 eV, and the defect's structures were given the same moves beforehand. The valence-band top and the gap of 0.47 eV are DD-RSH-CAM's by our DFT code for the crystal's own cell, whose atoms were relaxed likewise, but on a k-mesh and with its symmetry kept. That hardly changed the gap. DD-RSH-CAM's share of exact exchange falls from 100% at short range to 3% at long range, which is the inverse of the crystal's electronic permittivity, and is half way between at 0.3 Å. Where a band edge is made of d levels whose shell isn't full, DD-RSH-CAM's gap can be far too wide: by 1 to 3 eV in the monoxides from MnO to NiO (Liu et al., 2020, J. Phys.: Condens. Matter 32, 015502). In our tests it is 0.7 eV too wide in TiO₂, whose shell is empty, and in LiCoO₂, whose cobalt has no moment, it is 6.5 eV where HSE06 gives 4.2.", "A carrier that is widely spread in r²SCAN isn't shown to be localised in the hybrid. Such an electron's level is less sure.", "At each structure's end our DFT code searched for a lower electronic state, with the net spin free. The atoms were held in that search, so it can miss a state that is lower only once they have moved. At a charge of 0 the state that counts is that search's, with opposed moments and no net spin, and lies 0.04 eV below the state with no net spin from which the search began, which is part of its gain on relaxing.", "At a charge of 0 the defect was also relaxed from the structure and spin that it has in HSE06, which gave no clearly lower state that it holds tightly.", "With r²SCAN, VASP also relaxed the states that are stable or nearly so in a larger supercell, of 160 atoms whose images lie 14.1 Å apart, and corrected them likewise. That changed their energies by −0.02 eV at +2, 0.00 eV at +1 and +0.05 eV at 0. In that cell they and the perfect crystal were last relaxed with four k-points in place of one, which by itself changed their energies by up to 0.01 eV, except that a state with a trapped or a widely spread carrier kept one, and takes that change from a state without it. DD-RSH-CAM wasn't run in that cell, and its energies at those charges are given the same changes. Any other charge takes the change of the nearest one that was repeated.", "As the Fermi level rises through the gap, the defect's charge goes from +2 to +1, then 0. (+2/+1) lies 0.18 eV above the valence-band top and 0.29 eV below the conduction-band bottom. (+1/0) lies 0.33 eV above the valence-band top and 0.14 eV below the conduction-band bottom. No negative state was found to be stable in the gap.", "Counting from the valence-band top, the study from r²SCAN's energies, in HSE06's gap of 0.7 eV, has (+2/+1) at 0.57 eV; (+1/0) at 0.70 eV. That puts (+2/+1) 0.17 eV and (+1/0) 0.04 eV below HSE06's conduction-band bottom.", "At a charge of +2, it has 7 Ru at 2.47 to 2.71 Å and 3 Si at 3.00 Å, where Si had 7 Ru at 2.37 to 2.71 Å and 3 Si at 2.93 Å. At a charge of +1, with one unpaired electron and 59% of the atoms' spin on three Ru, it has 7 Ru at 2.49 to 2.72 Å and 6 Si at 3.02 Å, where Si had 7 Ru at 2.37 to 2.71 Å and 6 Si at 2.92 Å. At a charge of 0, it has 7 Ru at 2.48 to 2.73 Å and 4 Si at 3.01 Å, where Si had 7 Ru at 2.37 to 2.71 Å and 4 Si at 2.93 Å.", "The defect's own relaxation in DD-RSH-CAM gained 0.01 eV at +2, 0.02 eV at +1 and 0.06 eV at 0.", "The following capture's numbers are only for information, and aren't settled, since a carrier has a wide orbital, which so small a cell confines. At a charge of +2 the defect can capture an electron from the conduction-band bottom, which frees 0.29 eV. The atoms then move, by 1.1 amu^½ Å in mass-weighted distance, and give 0.07 eV to phonons, so the emission peaks at 0.22 eV. They relax too little within the cell for the phonons' energy to be told from noise, but by a classical estimate the band is 0.14 eV wide at half its height at 300 K. As it came, that energy is 26 meV, for a Huang–Rhys factor of 2.7, which is only for information. The two states' parabolas cross 0.18 eV up, which is the classical barrier to capture without light. Any error in DD-RSH-CAM's gap passes into these energies.", "No run was made at a negative charge, since the search stops where PBEsol shows no level of the defect's own for more electrons, so such a state isn't ruled out. That near the valence-band top, and at so high a charge, (+2/+1) may not lie in the gap at all, given the error of the correction for the cell's size.", "The charge +1 is stable by only 0.08 eV, which is within this method's error, so it may not be stable at all."]}, "run_times": ["HSE06 single point, with a search for lower states, in our DFT code, 2 runs (72 atoms): 328 to 1,576 s each on 8 vCPUs (AMD EPYC, Intel Xeon).", "HSE06 relaxation, with a search for lower states, in our DFT code, 5 runs (72 atoms): 187 to 4,945 s each on 8 vCPUs (AMD EPYC, Intel Xeon).", "HSE06 band edges of the host in our DFT code (8 atoms): 9 s on 16 vCPUs (AMD EPYC).", "HSE06 relaxation of the host's own cell in our DFT code (8 atoms): 15 s on 8 vCPUs (AMD EPYC).", "HSE06 band edges of the host in our DFT code (8 atoms): 16 s on 8 vCPUs (Intel Xeon).", "DD-RSH-CAM single point, with a search for lower states, in our DFT code, 2 runs (72 atoms): 441 to 1,800 s each on 8 vCPUs (AMD EPYC, Intel Xeon).", "DD-RSH-CAM relaxation, with a search for lower states, in our DFT code, 5 runs (72 atoms): 166 to 5,193 s each on 8 vCPUs (AMD EPYC, Intel Xeon).", "DD-RSH-CAM band edges of the host in our DFT code (8 atoms): 11 s on 16 vCPUs (AMD EPYC).", "DD-RSH-CAM relaxation of the host's own cell in our DFT code (8 atoms): 20 s on 8 vCPUs (AMD EPYC).", "DD-RSH-CAM band edges of the host in our DFT code (8 atoms): 23 s on 8 vCPUs (AMD EPYC).", "HSE06 single point of a reference in our DFT code, 2 runs (2 to 3 atoms): 9 to 75 s each on 8 vCPUs (AMD EPYC, Intel Xeon).", "r²SCAN single point, with a search for lower states, in our DFT code, 4 runs (72 atoms): 139 to 452 s each on 8 vCPUs (Intel Xeon).", "r²SCAN single point of a reference in our DFT code, 2 runs (2 to 3 atoms): 3 to 20 s each on 8 vCPUs (AMD EPYC, Intel Xeon)."]}